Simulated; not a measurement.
{"formula": "La6Au5Ga", "space_group": "Immm", "property": "Bader charges", "method": {"name": "r²SCAN, with Bader's analysis of the density", "program": "our DFT code", "known_error": "In our tests on over 100 crystals, our DFT code's and VASP's mean charges of an element differed by 0.01 e in the median, and by about 0.3 e at most, in perchlorates, where our DFT code's match a calculation with all the electrons."}, "notes": ["A Bader charge is not an oxidation state: in a salt it's usually smaller, and in an alloy it also counts how the atoms share the space.", "Our own script averages the atoms' charges, and gives any maximum of the density on a bond between two like atoms of a non-metal or metalloid to those atoms.", "Electrons between the atoms, as in an electride, count as an atom's unless the density has a maximum there.", "The values leave out spin–orbit coupling."], "structure": {"cell": {"a": 5.317, "b": 7.561, "c": 16.051}, "sites": [["La", "4g", 0, 0.2453, 0], ["La", "8l", 0, 0.2502, 0.3318], ["Au", "2b", 0, 0.5, 0.5], ["Au", "4i", 0, 0, 0.1672], ["Au", "4j", 0.5, 0, 0.3433], ["Ga", "2c", 0.5, 0.5, 0]], "relaxed_in": "r²SCAN", "starting_structure": "a calculated one from the Alexandria database"}, "values": {"mean_charges_e": {"La": 1.45, "Au": -1.52, "Ga": -1.15}, "mean_basin_volumes_Å3": {"La": 23.1, "Au": 31.2, "Ga": 28.2}}, "ground_state": {"method": "r²SCAN", "program": "our DFT code", "energy_above_hull_meV_per_atom": 67, "magnetic_order": "none"}, "run_times": {"this_property": ["Our DFT code, r²SCAN single point with Bader charges (12 atoms, 320 k-points): 27 s on 16 vCPUs (AMD EPYC)."]}}